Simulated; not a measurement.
{"formula": "Ni5P4", "space_group": "P6_3mc", "property": "electric field gradients and quadrupole couplings", "method": {"name": "r²SCAN", "program": "our DFT code", "known_error": "In our tests on 74 crystals, 83 quadrupole couplings of various elements lay typically 10% from the measured ones, and within 25% four times in five, though small ones can be far off."}, "notes": ["The gradients are for atoms at rest. Vzz is the tensor's principal value of largest size. A coupling is the size of eQVzz/h, for the isotope's tabulated quadrupole moment Q (Stone, IAEA, INDC(NDS)-0833, 2021). A site's number counts its element's sites in the structure's order.", "The gradient at Ni1, Ni2, Ni3 and Ni4 is less sure than the known error says. In our repeats of gradients over 0.3 × 10²¹ V/m² that passed our other checks, our DFT code's and VASP's sizes differed by over a quarter at 17 of 48 sites of Ni and 12 of 44 of Ir, against 4% of all others."], "caution": "Some of these results are doubtful; see the notes after them.", "structure": {"cell": {"a": 6.737, "c": 10.914}, "sites": [["Ni", "2a", 0, 0, 0], ["Ni", "6c", 0.2068, 0.7932, 0.0394], ["Ni", "6c", 0.46, 0.54, 0.6805], ["Ni", "6c", 0.4628, 0.5372, 0.3903], ["P", "2a", 0, 0, 0.3011], ["P", "2b", "1/3", "2/3", 0.86], ["P", "6c", 0.1792, 0.8208, 0.2435], ["P", "6c", 0.1813, 0.8187, 0.5324]], "relaxed_in": "r²SCAN", "starting_structure": "a measured one from the Crystallography Open Database"}, "values": {"sites": {"Ni1": {"Vzz_1e21_V_per_m2": -2.36, "asymmetry": 0.0, "Vzz_axis": "along c (towards a neighbouring P)", "isotope": "61Ni", "quadrupole_coupling_size_MHz": 9.24, "highest_NQR_line_MHz": 4.62}, "Ni2": {"Vzz_1e21_V_per_m2": -4.42, "asymmetry": 0.73, "Vzz_axis": "at 75° to its shortest bond (to P)", "isotope": "61Ni", "quadrupole_coupling_size_MHz": 17.3, "highest_NQR_line_MHz": 9.4}, "Ni3": {"Vzz_1e21_V_per_m2": -1.9, "asymmetry": 0.33, "Vzz_axis": "towards a neighbouring P", "isotope": "61Ni", "quadrupole_coupling_size_MHz": 7.44, "highest_NQR_line_MHz": 3.79}, "Ni4": {"Vzz_1e21_V_per_m2": 1.62, "asymmetry": 0.24, "Vzz_axis": "along c", "isotope": "61Ni", "quadrupole_coupling_size_MHz": 6.35, "highest_NQR_line_MHz": 3.2}, "P1": {"Vzz_1e21_V_per_m2": -6.36, "asymmetry": 0.0}, "P2": {"Vzz_1e21_V_per_m2": -0.06, "asymmetry": 0.0}, "P3": {"Vzz_1e21_V_per_m2": 4.55, "asymmetry": 0.41}, "P4": {"Vzz_1e21_V_per_m2": -2.21, "asymmetry": 0.57}}}, "ground_state": {"method": "r²SCAN", "program": "our DFT code", "energy_above_hull_meV_per_atom": 0, "magnetic_order": "none"}, "notes_on_the_results": {"notes": ["By Löwdin's projections, Ni1's d orbitals hold 8.87 electrons, and dxy + dx²−y² − (dxz + dyz)/2 − dz² is −0.17, with z along the axis of Vzz; Ni2's d orbitals hold 8.89 electrons, and dxy + dx²−y² − (dxz + dyz)/2 − dz² is −0.09, with z along the axis of Vzz; Ni3's d orbitals hold 8.86 electrons, and dxy + dx²−y² − (dxz + dyz)/2 − dz² is −0.13, with z along the axis of Vzz. These counts move charge from anions to cations, so they compare only between sites with like neighbours, and to about 0.03 electron. A positive imbalance makes Vzz more positive, but uneven p orbitals, which aren't counted, often outweigh it.", "At P1, P2, P3 and P4, a coarser mesh of k-points may change the gradient by up to a quarter, or by 0.04 × 10²¹ V/m² where it is small."]}, "run_times": {"this_property": ["Our DFT code, r²SCAN single point with electric field gradients, 2 runs (36 atoms): 37 s (144 k-points) and 48 s (320 k-points) on 16 vCPUs (AMD EPYC).", "Our DFT code, r²SCAN single point (36 atoms, 320 k-points): 92 s on 16 vCPUs (Intel Xeon).", "Together these used 47 vCPU-minutes."]}}